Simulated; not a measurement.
{"formula": "C14H18Cl3NO2S", "space_group": "P2_1", "property": "band gap", "method": {"name": "HSE06, without phonons or spin–orbit coupling, but for the values that name the coupling", "program": "dft", "known_error": "In our tests on crystals of molecules or rare-gas atoms, HSE06's gap was 2 to 4.6 eV narrower than our G₀W₀'s and 3.8 narrower than one measured band gap, though 0.3 above one edge of absorption."}, "notes": ["Coordinates of k are in the reciprocal axes of the conventional cell."], "values": {"band_gap_eV": 4.83, "gap_type": "direct", "valence_top_at": "zone-boundary point k = (0, 0, 0.5)", "conduction_bottom_at": "zone-boundary point k = (0, 0, 0.5)", "least_direct_gap_eV": 4.83, "band_gap_with_spin_orbit_eV": 4.83}, "structure": {"cell": {"a": 10.569, "b": 5.953, "c": 13.481, "beta": 105.88}, "sites": [["C", "2a", 0.0755, 0, 0.1938], ["C", "2a", 0.1216, 0.5061, 0.4408], ["C", "2a", 0.1257, 0.5972, 0.5366], ["C", "2a", 0.1636, 0.4296, 0.0726], ["C", "2a", 0.1741, 0.6242, 0.3725], ["C", "2a", 0.1842, 0.8056, 0.5644], ["C", "2a", 0.2241, 0.3442, 0.7839], ["C", "2a", 0.232, 0.0657, 0.9245], ["C", "2a", 0.2312, 0.8347, 0.3996], ["C", "2a", 0.2364, 0.9247, 0.4961], ["C", "2a", 0.254, 0.3089, 0.9001], ["C", "2a", 0.2779, 0.9701, 0.3217], ["C", "2a", 0.3915, 0.3917, 0.9556], ["C", "2a", 0.4221, 0.9278, 0.3222], ["H", "2a", 0.0763, 0.3444, 0.4176], ["H", "2a", 0.0811, 0.5079, 0.5885], ["H", "2a", 0.0952, 0.5353, 0.0992], ["H", "2a", 0.1253, 0.2853, 0.7445], ["H", "2a", 0.1303, 0.0147, 0.8902], ["H", "2a", 0.1434, 0.2518, 0.0782], ["H", "2a", 0.167, 0.5541, 0.297], ["H", "2a", 0.1862, 0.8783, 0.6387], ["H", "2a", 0.2322, 0.5204, 0.7643], ["H", "2a", 0.2583, 0.0307, 1.0071], ["H", "2a", 0.2638, 0.473, 0.1152], ["H", "2a", 0.2715, 0.1497, 0.3375], ["H", "2a", 0.2794, 0.0894, 0.5171], ["H", "2a", 0.2949, 0.2482, 0.7552], ["H", "2a", 0.2941, 0.9606, 0.8903], ["H", "2a", 0.4023, 0.5709, 0.9427], ["H", "2a", 0.4158, 0.3607, 0.0385], ["H", "2a", 0.463, 0.3031, 0.9248], ["O", "2a", 0.0417, 0.1437, 0.2463], ["O", "2a", 0.203, 0.9183, 0.2198], ["N", "2a", 0.0085, 0.8958, 0.1062], ["S", "2a", 0.1385, 0.5018, 0.9407], ["Cl", "2a", 0.4492, 0.6422, 0.2924], ["Cl", "2a", 0.4603, 0.1045, 0.2258], ["Cl", "2a", 0.4714, 0.4981, 0.5571]], "relaxed_in": "r²SCAN+rVV10", "starting_structure": "a measured one from the Crystallography Open Database"}, "ground_state": {"method": "r²SCAN+rVV10", "program": "dft", "energy_above_hull_meV_per_atom": 235, "band_gap_eV": 3.75, "magnetic_order": "none"}, "notes_on_the_results": {"notes": ["The valence bands are as high at Γ, to within 0.01 eV.", "The conduction bands are as low at a point near k = (0, 0.2, 0.5), to within 0.01 eV.", "Spin–orbit coupling doesn't change the gap in r²SCAN on this structure, and so is taken not to change HSE06's."]}, "run_times": {"this_property": ["HSE06 single point with band energies (78 atoms, 8 k-points, bands at 6 k-points): 50 s on 32 vCPUs (Intel Xeon).", "r²SCAN single point, 2 runs (78 atoms): 17 s (12 k-points) and 43 s (48 k-points) on 16 vCPUs (Intel Xeon).", "r²SCAN single point with band energies, 3 runs (78 atoms, 12 k-points): from 28 s (bands at 10 k-points) to 97 s (bands at 35 k-points) on 16 vCPUs (Intel Xeon), summing to 3.5 min.", "r²SCAN+SOC single point with band energies (78 atoms, 12 k-points, with a search for the band edges over many further k-points): 4.1 min on 16 vCPUs (AMD EPYC).", "Together these used 2.7 vCPU-hours.", "Of these, the runs added for a study of the band edges with spin–orbit coupling (methods run: r²SCAN, r²SCAN+SOC) used 2.3 vCPU-hours.", "A calculation may also rest on runs that weren't added for it."]}}